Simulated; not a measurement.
{"formula": "V5Ge3", "space_group": "P6_3/mcm", "property": "a calculation that gave no result", "of": {"calculation": "the phonons' Boltzmann equation", "settings": {"functional": "r2SCAN", "temperature": 300, "grain": 100}}, "method": {"name": "the phonons' Boltzmann equation, for the crystal as relaxed in r²SCAN", "program": "dft"}, "notes": ["The remaining notes are on the crystal's structure and ground state.", "A real form can lie above another if it is made at high pressure or temperature. DFT can also misrank two forms, as r²SCAN puts rutile above anatase, and hcp Co above bcc.", "r²SCAN can give a metal moments that are too large, or that the real one lacks, and can choose the wrong order."], "caution": "The crystal's structure or ground state is in some doubt; see the notes after the results.", "structure": {"cell": {"a": 7.296, "c": 4.973}, "sites": [["V", "4d", "1/3", "2/3", 0], ["V", "6g", 0.2503, 0, 0.25], ["Ge", "6g", 0.6103, 0, 0.25]], "relaxed_in": "r²SCAN", "starting_structure": "a calculated one from the Materials Project"}, "ground_state": {"method": "r²SCAN", "program": "dft", "energy_above_hull_meV_per_atom": 39, "magnetic_order": "ferrimagnetic"}, "notes_on_the_results": {"notes": ["The conductivity isn't settled, since in 1 of the first 2 pairs of displaced supercells the electrons settled with other magnetic moments than the crystal's at rest. The supercells have other k-points and another smearing than the ground state, which can change a metal's moments too.", "The remaining notes are on the crystal's structure and ground state.", "The crystal lies 39 meV per atom above another structure of this formula, one from the Materials Project in space group I4/mcm.", "A non-collinear magnetic order, of which none was calculated, is likely to be lower.", "In its magnetic order, a distortion strains the crystal by up to 0.6% and shifts atoms by up to 0.03 Å, which is averaged out in the structure that is given."]}, "run_times": {"this_calculation": ["Drawing of randomly displaced supercells: 1 s on 4 vCPUs (AMD EPYC).", "r²SCAN single point, 4 runs (spin-polarised): from 98 s (48 atoms, 3×3×3 k-mesh) to 3.2 min (80 atoms, 16 k-points) on 16 vCPUs (AMD EPYC), summing to 9.3 min.", "Together these used 2.5 vCPU-hours."]}}